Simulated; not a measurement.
{"property": "XPS core-level shifts at a defect", "host": "4H-SiC", "formula": "SiC", "space_group": "P6_3mc", "defect": "As on a site of Si next to Sc on a site of Si", "symbol": "As_Si–Sc_Si(0)", "charge": 0, "series": ["Core-level shifts of As in 4H-SiC", "Core-level shifts of Sc in 4H-SiC", "Core-level shifts of the host's atoms around a guest on a site of Si next to Sc on a site of Si in 4H-SiC"], "method": "Every value is calculated by DFT, and not measured, in the plane-wave PAW program VASP 6.6.1. The cell has 160 sites, on a lattice from r²SCAN in our DFT code, with one mean-value k-point, a cutoff of 410 eV and the PAW files As_GW, C, Sc_sv and Si_GW. The start is the lowest state of this charge in an earlier search of many sites, shapes and spins, in r²SCAN and HSE06. Its relaxation is in the meta-GGA r²SCAN, as a closed shell. That state's bonds, charges and core levels are used to choose at most three atoms, within 5.5 Å of the defect. On that structure, r²SCAN, the screened hybrid HSE06 and the GGA PBEsol give each one's binding energy as the difference of two total energies (ΔSCF), without and with a whole core hole. Its electron leaves the cell, the valence electrons relax, and the atoms and the other core electrons are held. The hole has no spin, and there is no spin–orbit coupling. Such an energy holds a constant of the PAW file, so only its shift is given, from a reference in the same supercell. Our own code aligns each cell with the perfect one by its far atoms' core levels, and takes out the potential of a charged defect's images, as Kumagai and Oba's point charges (Phys. Rev. B 89, 195205) in the crystal's calculated static permittivity. Bader charges are from critic2, with the smooth valence density summed in the whole density's basins, so they can differ from all-electron ones. The warm-ups start from neutral atoms' density, which in a charged cell draws a harmless warning from VASP's mixer (BRMIX).", "definitions": "A positive shift is to a higher binding energy. It's that between two peaks of one sample, with one Fermi level, in the limit of few defects. A defect that moves the Fermi level also moves all the peaks together, which isn't counted. A charged defect's own potential is counted, with no screening by free carriers or by a nearby defect of the other sign. The initial-state part is from the Kohn–Sham core level in the ground state, and the screening part is the rest, which is negative where the electrons screen the hole better than at the reference. The final state is the one that an SCF with a closed shell reached, and there are no satellites, widths or intensities. Few atoms lie beside a dilute defect, so a shift doesn't show that its peak could be seen. A small v is a vacancy.", "lab_check": "This method missed its lab check, whose mark was a mean miss of 25%. On 36 shifts of a host's atom with one or two known bonds changed, r²SCAN's mean miss was 0.63 eV, or 56% of the measured shifts' mean size (59% in HSE06 and 52% in PBEsol). Of the 34 that were measured at 0.3 eV or more, it gave 33 the right sign and 1 almost no shift, but it gave the smaller shift of Si–H in silicon the wrong sign. All are lines of O, C, Si, Ge or As, so no metal's line was checked, and none was measured at a lone defect in a bulk crystal. They are of the same bond at a surface, at an interface or in a film, where its strain, screening and charge differ. Our shift was too large in 13 of the 14 where our defect was charged (mostly O–H), and too small in 15 of the 22 where it was neutral. On 6 shifts between two forms of a guest, mostly in heavily doped or implanted samples, r²SCAN's mean miss was 2.55 eV (89%), with every sign right. Most of that miss is from two shifts in SiO₂ between forms of opposite charge, which it made about 2.5 times too large.", "known_error": "In our tests in r²SCAN, a cell about twice as large moved 35 shifts at 16 charged defects by a mean 0.02 eV (1.5% of their mean size) and at most 0.08, and 12 shifts at 6 neutral ones by a mean 0.04 eV (6%) and at most 0.15, at a deep defect in silicon. A cutoff of 600 eV with harder PAW files for the light elements moved 20 shifts by a mean 0.01 eV (0.7%). Like atoms' core levels in the perfect cells differ by up to 0.04 eV, and mostly by under 0.01, so a shift of under 0.1 eV means little. Searching 61 defects again, with three times the random moves, found a lower state at 7 of their 183 stable charges (4%).", "notes": ["This PAW file for As freezes the shallow 3d shell that holds the hole, which can put its shifts off, above all beside O or F. "], "lines": [{"line": "As 3d", "atom": "As1", "which": "the defect's own As", "neighbours_in_r²SCAN": "4 C at 1.88 to 1.94 Å", "Bader_charge_in_r²SCAN_e": 1.3, "against": "the line of As_Si(+1) in the same crystal", "shift_eV": {"r²SCAN": -0.46, "HSE06": -0.45, "PBEsol": -0.45}, "agreement_between_methods": "The three methods agree on the sign. They span 0.01 eV, or 2% of their mean size.", "parts_in_r²SCAN_eV": {"initial_state": -0.44, "screening": -0.02}, "alignment_and_images_included_in_r²SCAN_eV": -0.35, "reference_sites_in_r²SCAN": [{"neighbours": "4 C at 1.92 Å", "Bader_charge_e": 1.34}]}, {"line": "Sc 2p", "atom": "Sc2", "which": "the defect's own Sc", "neighbours_in_r²SCAN": "4 C at 2.10 to 2.17 Å", "Bader_charge_in_r²SCAN_e": 1.71, "against": "the line of Sc_Si(-1) in the same crystal", "shift_eV": {"r²SCAN": 0.42, "HSE06": 0.42, "PBEsol": 0.4}, "agreement_between_methods": "The three methods agree on the sign. They span 0.02 eV, or 5% of their mean size.", "parts_in_r²SCAN_eV": {"initial_state": 0.41, "screening": 0.01}, "alignment_and_images_included_in_r²SCAN_eV": 0.33, "reference_sites_in_r²SCAN": [{"neighbours": "4 C at 2.11 to 2.14 Å", "Bader_charge_e": 1.7}]}, {"line": "C 1s", "atom": "C3", "which": "the C whose bonds the defect changes most, or one of several such, which is on or near a site of its own, 1.9 Å from the nearest part of the defect", "neighbours_in_r²SCAN": "2 Si at 1.85 Å, 1 As at 1.88 Å and 1 Sc at 2.17 Å", "Bader_charge_in_r²SCAN_e": -2.14, "against": "the line of C on the same kind of site in the perfect crystal", "shift_eV": {"r²SCAN": -0.16, "HSE06": -0.15, "PBEsol": -0.14}, "shift_from_the_mean_line_of_all_its_sites_eV": {"r²SCAN": -0.13, "HSE06": -0.12, "PBEsol": -0.12}, "agreement_between_methods": "The three methods agree on the sign. They span 0.02 eV, or 13% of their mean size.", "parts_in_r²SCAN_eV": {"initial_state": -0.01, "screening": -0.15}, "alignment_and_images_included_in_r²SCAN_eV": 0.0, "reference_sites_in_r²SCAN": [{"share": 0.5, "neighbours": "4 Si at 1.88 to 1.90 Å", "Bader_charge_e": -2.73, "shift_from_the_mean_eV": -0.03}, {"is_this_atom's": true, "share": 0.5, "neighbours": "4 Si at 1.89 Å", "Bader_charge_e": -2.73, "shift_from_the_mean_eV": 0.03}]}], "structure_in_r²SCAN": {"shape": "One As lies on a 4-fold site of Si, with 4 C at 1.88 to 1.94 Å. One Sc lies on a 4-fold site of Si, with 4 C at 2.10 to 2.17 Å. Those two atoms are 3.21 Å apart. The site of Si that holds As is of kind 2 of 2, which has 4 C at 1.89 to 1.90 Å in the perfect crystal. The site of Si that holds Sc is of kind 1 of 2, which has 4 C at 1.88 to 1.89 Å in the perfect crystal.", "largest_force_eV_per_Å": 0.02, "triplet_above_the_closed_shell_at_this_structure_and_k_point_eV": 2.82, "nearest_and_most_shifted_atoms": {"columns": "atom, x, y and z (Å from the defect's middle), Bader charge (e), and initial-state shift (eV; As 3d, C 1s, Sc 2p and Si 2p) from its own site in the perfect crystal, or for one of the defect's own atoms from its reference", "rows": ["As1 0.777 0.447 1.333 +1.30 -0.44", "Sc2 -0.776 -0.447 -1.333 +1.71 +0.41", "C3 -0.789 -0.457 0.835 -2.14 -0.01", "C4 2.356 -0.457 0.670 -2.25 +0.88", "C5 0.781 2.268 0.670 -2.25 +0.88", "C6 0.795 0.458 3.276 -2.27 +0.80", "C7 -2.523 -1.455 -1.914 -2.65 -1.08", "C8 0.982 -1.441 -1.907 -2.65 -1.01", "C9 -0.760 1.575 -1.908 -2.65 -1.01", "C10 -0.762 -0.439 -4.298 -2.72 +0.15", "Si11 -2.350 -1.354 -3.731 +2.74 -0.23", "Si12 -0.762 1.390 -3.732 +2.74 -0.21", "Si13 0.822 -1.352 -3.731 +2.74 -0.20", "Si14 -0.782 -0.453 3.848 +2.73 +0.17", "Si15 -2.319 0.457 1.344 +2.74 +0.00", "Si16 -0.763 -2.239 1.344 +2.74 +0.00"]}, "references": {"As_Si(+1)": "One As lies on a 4-fold site of Si, with 4 C at 1.92 Å. The site of Si that holds As is of kind 1 of 2, which has 4 C at 1.88 to 1.89 Å in the perfect crystal.", "Sc_Si(-1)": "One Sc lies on a 4-fold site of Si, with 4 C at 2.11 to 2.14 Å. The site of Si that holds Sc is of kind 1 of 2, which has 4 C at 1.88 to 1.89 Å in the perfect crystal."}, "primitive_cell_Å": ["3.0779 0.0000 0.0000", "-1.5390 2.6655 0.0000", "0.0000 0.0000 10.0772"], "supercell_matrix": [[0, 4, 0], [2, -1, -1], [-5, -2, 0]], "nearest_image_Å": 12.3}, "run_times": ["r²SCAN relaxation in VASP, with core levels and a triplet's single point, 3 runs (160 atoms): 358 to 716 s each on 16 vCPUs (AMD EPYC).", "r²SCAN relaxation of the perfect cell in VASP, with core levels and Bader charges (160 atoms): 369 s on 16 vCPUs (AMD EPYC).", "r²SCAN single point in VASP, and its Bader charges in critic2, 4 runs (160 atoms): 174 to 277 s each on 16 vCPUs (AMD EPYC).", "r²SCAN single points without a core hole and with each, in VASP, from a semilocal warm-up, 4 runs (160 atoms): 410 to 1,978 s each on 16 vCPUs (AMD EPYC).", "HSE06 single point without a core hole, in VASP, from a semilocal warm-up, 4 runs (160 atoms): 331 to 651 s each on 16 vCPUs (AMD EPYC, Intel Xeon).", "HSE06 single point with a core hole, in VASP, from a semilocal warm-up, 7 runs (160 atoms): 387 to 755 s each on 16 vCPUs (AMD EPYC).", "PBEsol single points without a core hole and with each, in VASP, from a semilocal warm-up, 4 runs (160 atoms): 249 to 660 s each on 16 vCPUs (AMD EPYC, Intel Xeon).", "PBEsol single point without a core hole, in VASP, from a semilocal warm-up (160 atoms): 72 s on 16 vCPUs (AMD EPYC)."]}